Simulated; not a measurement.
{"formula": "NbPd14Au", "space_group": "P4/mmm", "property": "relaxed structure and formation energy", "method": {"name": "r²SCAN", "program": "dft", "known_error": "On alloys and other crystals with few anions or none in our tests, it missed measured formation enthalpies by 0.05 eV per atom and volumes by 1.5% on average. Its competing phases and elements may have used any of our builds. Put on one zero, their energies agreed within 0.13 meV per atom in nine of ten, but about one magnetic run in fifty ended in another state."}, "notes": ["A learned potential took the relaxation's first steps, and DFT finished it. No distortion of lower symmetry was looked for, except any that an order of spins or orbitals brings, so the crystal may be unstable against one.", "The values with spin–orbit coupling rest on a further run, with no atom moved. All the others leave it out.", "The hull is built from a list of measured and predicted phases of these elements, in the same method. Most of those were relaxed by a learned potential and then loosely by DFT, which in a few left the potential's cell as it was.", "In our tests the cohesive energies of 22 transition metals missed by 0.4 eV per atom on average, and a compound carries its elements' errors in proportion.", "The states at the Fermi level are averaged over about 0.1 eV.", "A label such as Pd1 counts that element's sites, in the structure's order.", "The formation energy is relative to bcc Nb, fcc Pd (ferromagnetic in r²SCAN, unlike the real metal; the moments lower that metal by about 10 meV per Pd atom) and fcc Au.", "Our list of phases has no other structure of this formula, so none was compared."], "values": {"formation_energy_eV_per_atom": -0.158, "energy_above_hull_meV_per_atom": 24, "cohesive_energy_eV_per_atom": 4.36, "band_gap_eV": 0.0, "states_at_fermi_level_per_eV_per_atom": 0.85, "unenhanced_sommerfeld_coefficient_mJ_per_K2_per_mol_of_atoms": 2.01, "density_g_per_cm3": 12.16, "volume_Å3_per_atom": 15.19, "magnetic_order": "none", "formation_energy_with_spin_orbit_eV_per_atom": -0.16, "band_gap_with_spin_orbit_eV": 0.0, "states_at_fermi_level_with_spin_orbit_per_eV_per_atom": 0.83, "dimensions_of_bonding": 3, "is_polar": false, "nearest_neighbours_Å": {"Nb–Pd": 2.72, "Pd–Pd": 2.75, "Pd–Au": 2.78}, "neighbours": {"Nb": "12 Pd (8 at 2.72 and 4 at 2.80 Å) [cuboctahedron]", "Pd1 and Pd3": "12 Pd at 2.76 to 2.80 Å [cuboctahedron]", "Pd2": "12 Pd (4 at 2.80 and 8 at 2.81 Å) [cuboctahedron]", "Pd4": "8 Pd at 2.75 Å, 2 Nb at 2.80 Å and 2 Au at 2.80 Å [cuboctahedron]", "Pd5": "1 Nb at 2.72 Å, 10 Pd at 2.75 to 2.86 Å and 1 Au at 2.78 Å [cuboctahedron]", "Au": "12 Pd (8 at 2.78 and 4 at 2.80 Å) [cuboctahedron]"}, "shortest_distances_of_other_pairs_Å": {"Nb–Au": 3.97}, "lowest_mixture_of_other_formulas": [{"formula": "NbPd8", "space_group": "I4/mmm", "share_of_atoms": 0.562, "formation_energy_eV_per_atom": -0.299, "structure_is_from": "OQMD"}, {"formula": "Pd3Au", "space_group": "Pm-3m", "share_of_atoms": 0.25, "formation_energy_eV_per_atom": -0.055, "structure_is_from": "the Materials Project"}, {"formula": "Pd", "share_of_atoms": 0.188}], "energy_above_that_mixture_meV_per_atom": 24}, "structure": {"cell": {"a": 5.608, "c": 7.729}, "sites": [["Nb", "1a", 0, 0, 0], ["Pd", "1b", 0, 0, 0.5], ["Pd", "1d", 0.5, 0.5, 0.5], ["Pd", "2e", 0, 0.5, 0.5], ["Pd", "2f", 0, 0.5, 0], ["Pd", "8r", 0.2452, 0.2452, 0.2467], ["Au", "1c", 0.5, 0.5, 0]], "relaxed_in": "r²SCAN", "before_relaxation": {"source": "a calculated one from the Alexandria database", "space_group": "P4/mmm", "cell": {"a": 5.675, "c": 7.78}, "sites": [["Nb", "1a", 0, 0, 0], ["Pd", "1b", 0, 0, 0.5], ["Pd", "1d", 0.5, 0.5, 0.5], ["Pd", "2e", 0, 0.5, 0.5], ["Pd", "2f", 0, 0.5, 0], ["Pd", "8r", 0.2454, 0.2454, 0.2472], ["Au", "1c", 0.5, 0.5, 0]]}}, "notes_on_the_results": {"notes": ["No lower state came from starting with parallel or opposed spins."]}, "run_times": {"relaxation_and_ground_state": ["The learned potential PET-MAD, first guess at the structure, which DFT may not use (16 atoms): 14 s on 4 vCPUs (AMD EPYC).", "r²SCAN single point, 8 runs (16 atoms): from 24 s (150 k-points, light settings) to 54 s (150 k-points, spin-polarised, light settings) on 4 vCPUs (Intel Xeon), summing to 4.9 min.", "r²SCAN single point, 5 runs: from 18 s (16 atoms, 150 k-points, spin-polarised, light settings) to 2.2 min (32 atoms, 96 k-points, spin-polarised, light settings) on 16 vCPUs (Intel Xeon), summing to 4.7 min.", "r²SCAN relaxation (16 atoms, 150 k-points, 5 steps): 21 s on 16 vCPUs (Intel Xeon).", "r²SCAN single point with band energies (16 atoms, 245 k-points, bands at 100 k-points): 25 s on 16 vCPUs (Intel Xeon).", "r²SCAN single point with density of states (16 atoms, 72 k-points, 576-point k-mesh for the density of states): 14 s on 16 vCPUs (Intel Xeon).", "r²SCAN+SOC single point with density of states (16 atoms, 72 k-points, 576-point k-mesh for the density of states): 53 s on 16 vCPUs (Intel Xeon).", "Together these used 2.1 vCPU-hours."]}}